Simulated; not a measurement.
{"formula": "Tb3ONSe2", "space_group": "C2/m", "property": "point defect", "of": {"defect": "V on Tb's site", "site": ["Tb", "4i", 0.3926, 0, 0.0555]}, "method": {"name": "HSE06 supercell at one k-point, with the atoms held where r²SCAN left them after a search in PBEsol, and corrected for its size", "program": "VASP 6.6.1, with our DFT code for the band gap and the permittivities, and pydefect 0.10.1 for the correction", "known_error": "Twelve levels of V to Ni in five semiconductors, none an oxide or halide, lay 0.2 eV too near the valence band on average and up to 0.75."}, "notes": ["Only the nearest neighbours are listed, so longer bonds may be left out.", "The remaining notes are on the crystal's structure and ground state.", "Tb is calculated as trivalent, with its 4f electrons held in the core, so their moment and levels are left out. Its PAW file is pslibrary's, regenerated with an added f projector that was set by agreement with VASP.", "Tb's filled 4f level can really lie above the anions' bands, and narrow the gap greatly.", "The gap in r²SCAN is usually too narrow, unless a real 4f level lies inside it."], "caution": "Some of these results are doubtful; see the notes after them.", "structure": {"cell": {"a": 15.548, "b": 3.914, "c": 9.753, "beta": 98.17}, "sites": [["Tb", "4i", 0.0476, 0, 0.2586], ["Tb", "4i", 0.1943, 0, 0.675], ["Tb", "4i", 0.3926, 0, 0.0555], ["O", "4i", 0.4627, 0, 0.8623], ["N", "4i", 0.0952, 0, 0.811], ["Se", "4i", 0.2141, 0, 0.1497], ["Se", "4i", 0.3702, 0, 0.5289]], "relaxed_in": "r²SCAN", "starting_structure": "a calculated one from the Materials Project"}, "values": {"host_band_gap_eV": 2.94, "stable_charges": [2, 1, 0], "further_charges_may_be_stable": true, "transition_levels": [{"charges": "+2/+1", "above_valence_band_eV": 0.86, "below_conduction_band_eV": 2.08}, {"charges": "+1/0", "above_valence_band_eV": 1.67, "below_conduction_band_eV": 1.26}]}, "ground_state": {"method": "r²SCAN", "program": "our DFT code", "energy_above_hull_meV_per_atom": 2, "magnetic_order_without_4f_moments": "none"}, "notes_on_the_results": {"notes": ["Charges from +2 to 0 were calculated, in a supercell of 56 atoms whose images lie 9.7 Å apart. There, at one mean-value k-point, away from Γ, VASP relaxed 17 defect structures with PBEsol, and then, with r²SCAN, the best at each charge that the defect held. A relaxation stops, often at its first step in the second functional, once it is predicted to gain under 4 meV more in the first or 8 meV in the second, and that gain is counted. One that runs out of steps may have up to 50 meV left. The size correction (after Kumagai and Oba) uses a static permittivity of 13.0 to 16.6 by axis. Of three sites it is on the one that is lowest at a charge of +2, by 0.10 and 0.88 eV in PBEsol. Its other charges were started only there, and on another site its levels may differ.", "VASP then ran HSE06 on three of the defect's structures and on the perfect cell, with the atoms held. Those are the states that were stable in r²SCAN or might become so, with any other spin that lay lowest in PBEsol but that neither of the two could hold, and the hybrid hasn't tested any other charge. The valence-band top is the perfect cell's highest level, moved by r²SCAN's step from its k-point to the true top, and the gap of 2.9 eV is HSE06's by our DFT code. The 4f electrons of Tb are held in the core, so any band edge, level or trapping that they would bring is left out.", "As the Fermi level rises through the gap, the defect's charge goes from +2 to +1, then 0. (+2/+1) lies 0.86 eV above the valence-band top and 2.08 eV below the conduction-band bottom. (+1/0) lies 1.67 eV above the valence-band top and 1.26 eV below the conduction-band bottom. No negative state was found to be stable in the gap.", "Counting from the valence-band top, the study from r²SCAN's energies, in the same gap, has (+2/+1) at 1.19 eV; (+1/0) at 1.91 eV.", "At a charge of +2, it has 2 N at 1.79 Å and 2 O at 1.81 to 1.90 Å, where Tb had 2 O at 2.28 to 2.31 Å, 2 N at 2.34 Å and 3 Se at 3.05 to 3.10 Å (of which 3 Se are now 3.63 Å away), and lies 0.7 Å off the site. At a charge of +1, with one unpaired electron and 89% of the atoms' spin on one V, it has 2 N at 1.84 to 1.88 Å and 2 O at 1.91 to 2.06 Å, where Tb had 2 O at 2.28 to 2.31 Å, 2 N at 2.34 Å and 3 Se at 3.05 to 3.10 Å (of which 3 Se are now 3.43 to 3.57 Å away), and lies 0.5 Å off the site. At a charge of 0, with two unpaired electrons and 94% of the atoms' spin on one V, it has 2 O at 2.01 to 2.07 Å and 2 N at 2.02 Å, where Tb had 2 O at 2.28 to 2.31 Å, 2 N at 2.34 Å and 3 Se at 3.05 to 3.10 Å (of which 3 Se are now 3.35 to 3.46 Å away), and lies 0.4 Å off the site.", "Where V has a partly filled d or f shell, its levels are less sure, since its structures and spins come from semilocal functionals, and a hybrid too can misplace such a shell. No run was made at a negative charge, since the search stops where PBEsol shows no level of the defect's own for more electrons, so such a state isn't ruled out.", "HSE06 often makes so wide a gap too narrow, by a few tenths of an eV or, in the widest, by over 2 eV, so levels may lie further from one edge or both than is given, and one just inside the true gap may be missed."]}, "run_times": {"this_property": ["Our DFT code, r²SCAN single point (14 atoms, 36 k-points): 11 s on 4 vCPUs (AMD EPYC).", "Our DFT code, HSE06 single point with band energies (14 atoms, 36 k-points, bands at 2 k-points): 2.6 min on 16 vCPUs (AMD EPYC).", "Our DFT code, r²SCAN single point with band energies (14 atoms, 81 k-points, bands at 4 k-points): 24 s on 4 vCPUs (AMD EPYC).", "Our DFT code, r²SCAN DFPT Γ-point phonons, permittivity and Born charges with their ground state (14 atoms, 60 k-points, 768-point k-mesh for the field's response in a reduced basis): 24 min on 16 vCPUs (AMD EPYC).", "pydefect, finite-size charge corrections, 14 runs: 2 s each on 4 vCPUs, summing to 28 s.", "Its runs, timed or not, include those on the perfect crystal, and the semilocal search for the defect's structures."]}}